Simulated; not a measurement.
{"formula": "BaH2TeO2F4", "space_group": "Pmn2_1", "property": "surface energy and band edges", "of": {"face": "(1 0 0)", "termination": "H, with OF at 0.31 Å beneath it as cut"}, "method": {"name": "r²SCAN on a slab, with HSE06 for the band edges that are marked so", "program": "dft", "known_error": "In our tests on ten faces, ionisation energies were on average 0.4 eV off in HSE06 and 0.8 in r²SCAN, and up to 1.1 and 1.7 too low (MgO), and seven faces' affinities 0.3 and 0.4 eV off on average, and up to 0.9 and 1.2; the surface energy is untested."}, "notes": ["The slab is bare and stoichiometric. A learned potential (PET-OMat) chose its cut and starting positions, from which r²SCAN relaxed it, with its middle held. A reconstruction may have been missed.", "The remaining notes are on the crystal's structure and ground state.", "The gap in r²SCAN is typically 20 to 30% too narrow, by our tests.", "With spin–orbit coupling a gap in r²SCAN is usually too narrow, so it needn't be nearer the real one than the gap without."], "caution": "The crystal's structure or ground state is in some doubt; see the notes after the results.", "structure": {"cell": {"a": 8.236, "b": 7.057, "c": 4.697}, "sites": [["Ba", "2a", 0, -0.1439, 0], ["H", "4b", 0.2075, 0.4564, -0.0607], ["Te", "2a", 0, 0.3604, 0.3103], ["O", "4b", 0.1695, 0.5139, 0.1167], ["F", "2a", 0, 0.2376, -0.0657], ["F", "2a", 0, 0.6922, 0.5092], ["F", "4b", 0.1699, 0.1314, 0.3455]], "relaxed_in": "r²SCAN", "starting_structure": "a calculated one from the Open Quantum Materials Database", "slab": {"atoms": 60, "thickness_A": 24.7, "surface_cell": {"a": 4.7, "b": 7.06, "gamma": 90.0}}}, "values": {"surface_energy_J_per_m2": 0.22, "ionisation_energy_eV": 7.25, "electron_affinity_eV": 1.8, "ionisation_energy_hse06_eV": 7.92, "electron_affinity_hse06_eV": 1.54, "gap_at_face_eV": 5.45, "tensile_surface_stress_averaged_over_directions_N_per_m": 0.2, "outer_atoms_move_out_from_slab_middle_A": {"H": 0.13}}, "ground_state": {"method": "r²SCAN", "program": "dft", "energy_above_hull_meV_per_atom": 38, "magnetic_order": "none"}, "notes_on_the_results": {"notes": ["The cut breaks 6.0 Ba–F (2.82 Å) bonds per nm², besides 6.0 H···O (1.84 Å) hydrogen bonds, for the two new faces together.", "The values leave out spin–orbit coupling, which takes the crystal's gap from 5.45 to 5.26 eV, and can move both band edges.", "The remaining notes are on the crystal's structure and ground state.", "The crystal's relaxation moved far from the starting structure."]}, "run_times": {"this_property": ["The learned potential PET-OMat, first guess at the structure, which DFT may not use (20 atoms): 11 s on 4 vCPUs (Intel Xeon).", "The learned potential PET-OMat, screening and relaxations of candidate slabs, 3 runs (at most 128 atoms): from 3.0 min (1 face) to 14 min (13 faces) on 16 vCPUs (AMD EPYC), summing to 21 min.", "r²SCAN relaxation in a fixed cell, 6 runs (cell with vacuum): from 47 s (60 atoms, 8 k-points, 9 steps) to 95 s (60 atoms, 8 k-points, 13 steps) on 16 vCPUs (Intel Xeon), summing to 7.0 min.", "r²SCAN single point, 7 runs (cell with vacuum): from 14 s (40 atoms, 6 k-points) to 55 s (60 atoms, 15 k-points) on 16 vCPUs (Intel Xeon), summing to 3.8 min.", "r²SCAN single point, 5 runs: from 24 s (20 atoms, 45 k-points) to 58 s (40 atoms, 6 k-points, cell with vacuum) on 4 vCPUs (Intel Xeon), summing to 3.3 min.", "r²SCAN single point with band energies, 3 runs (60 atoms, cell with vacuum): from 64 s (15 k-points, bands at 22 k-points) to 2.0 min (15 k-points, bands at 29 k-points) on 16 vCPUs (Intel Xeon), summing to 4.8 min.", "r²SCAN single point with band energies, 2 runs (20 atoms, bands at 1 k-point): 14 s (24 k-points) and 17 s (45 k-points) on 4 vCPUs (Intel Xeon).", "HSE06 single point with band energies (20 atoms, 24 k-points, bands at 6 k-points): 34 s on 16 vCPUs (Intel Xeon).", "HSE06 single point, 3 runs (40 atoms, 6 k-points, cell with vacuum): 66 to 96 s each on 16 vCPUs (Intel Xeon), summing to 3.9 min.", "Together these used 11 vCPU-hours.", "These runs were for 3 cuts of its faces together."]}}